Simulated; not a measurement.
{"formula": "Rb2VI2Cl4", "space_group": "I4/mmm", "property": "relaxed structure and formation energy", "method": {"name": "r²SCAN+U+rVV10 (U = 1 eV on V)", "program": "dft", "known_error": "On oxides and halides with a U in our tests, it missed measured formation enthalpies by 0.03 eV per atom and volumes by 2% on average. Its competing phases and elements may have used any of our builds. Put on one zero, their energies agreed within 0.13 meV per atom in nine of ten, but about one magnetic run in fifty ended in another state."}, "notes": ["A learned potential took the relaxation's first steps, and DFT finished it. No distortion of lower symmetry was looked for, except any that an order of spins or orbitals brings, so the crystal may be unstable against one.", "The values with spin–orbit coupling rest on a further run, with no atom moved and the spins started along c. All the others leave it out.", "The hull is built from a list of measured and predicted phases of these elements, in the same method. Most of those were relaxed by a learned potential and then loosely by DFT, which in a few left the potential's cell as it was.", "The energies of the metals with a U, and of O₂, F₂ and Cl₂, each have a shift that is fitted to measured formation enthalpies.", "The formation energy is relative to bcc Rb, V's fitted energy, solid I₂ and Cl₂'s fitted energy.", "Our list of phases has no other structure of this formula, so none was compared.", "In our tests on five chlorides and bromides, the gap in r²SCAN with a U was up to 1.5 eV too narrow.", "With spin–orbit coupling a gap in r²SCAN+U+rVV10 is usually too narrow, so it needn't be nearer the real one than the gap without.", "r²SCAN+U+rVV10 can choose the wrong magnetic order, or give one to a crystal that really has none.", "A U can give moments to a compound with one d electron that really has none, as it does the metal SrVO₃, and VO₂, whose ions really pair."], "caution": "Some of these results are doubtful; see the notes after them.", "structure": {"cell": {"a": 7.409, "c": 10.206}, "sites": [["Rb", "4d", 0, 0.5, 0.25], ["V", "2a", 0, 0, 0], ["I", "4e", 0, 0, 0.2699], ["Cl", "8h", 0.2199, 0.2199, 0]], "relaxed_in": "r²SCAN+U+rVV10 (U = 1 eV on V)", "before_relaxation": {"source": "a calculated one from the Alexandria database", "space_group": "I4/mmm", "cell": {"a": 7.621, "c": 10.645}, "sites": [["Rb", "4d", 0, 0.5, 0.25], ["V", "2a", 0, 0, 0], ["I", "4e", 0, 0, 0.2607], ["Cl", "8h", 0.2147, 0.2147, 0]]}}, "values": {"formation_energy_eV_per_atom": -1.5, "energy_above_hull_meV_per_atom": 104, "band_gap_eV": 0.54, "gap_is_direct": false, "least_direct_gap_eV": 0.61, "density_g_per_cm3": 3.66, "volume_Å3_per_atom": 31.13, "magnetic_order": "ferromagnetic", "kind_of_order_is_decided_in_this_method": false, "net_moment_μB_per_formula_unit": 1.0, "formation_energy_with_spin_orbit_eV_per_atom": -1.497, "band_gap_with_spin_orbit_eV": 0.34, "dimensions_of_bonding": 3, "is_polar": false, "nearest_neighbours_Å": {"V–Cl": 2.3, "V–I": 2.75, "Rb–Cl": 3.67}, "neighbours": {"Rb": "8 Cl at 3.67 Å and 4 I at 3.71 Å [RbCl₈I₄ cuboctahedron]", "V": "4 Cl at 2.30 Å and 2 I at 2.75 Å [VCl₄I₂ octahedron]", "I": "1 V at 2.75 Å and 4 Rb at 3.71 Å", "Cl": "1 V at 2.30 Å and 4 Rb at 3.67 Å"}, "lowest_mixture_of_other_formulas": [{"formula": "Rb3V2Cl9", "space_group": "P6_3/mmc", "share_of_atoms": 0.518, "formation_energy_eV_per_atom": -1.888, "structure_is_by_analogy": true}, {"formula": "RbI3", "space_group": "Pnma", "share_of_atoms": 0.296, "formation_energy_eV_per_atom": -0.905, "structure_is_from": "the Materials Project"}, {"formula": "RbVCl3", "space_group": "P6_3/mmc", "share_of_atoms": 0.185, "formation_energy_eV_per_atom": -1.929, "structure_is_from": "the Materials Project"}], "energy_above_that_mixture_meV_per_atom": 104}, "notes_on_the_results": {"notes": ["The magnetic order is undecided, since the lowest states are too close to rank with confidence. The spins lie 7.3 Å or more apart and hardly couple, so they would be paramagnetic at all but the lowest temperatures.", "The gap depends on the order: in r²SCAN+U+rVV10 and on the same k-points, another state, with opposed spins and no net moment, has a gap that is 0.10 eV wider.", "Occupations of the d shells' natural orbitals, out of 1 for each spin, with U = 1 eV on V: V, majority 0.99, 0.47, 0.43, 0.22, 0.18 and minority 0.37, 0.35, 0.15, 0.14, 0.10.", "The electrons with a U may settle in several states, and this is the lowest that a search found in this cell. The orbitals with a U have less symmetry than the starting structure, and the atoms were free to follow.", "The band gap is indirect, from Γ to the zone-boundary point k = (0, 0, 1). Both edges of the gap belong to the majority spin. The least direct gap within one spin lies at Γ. Here k is in the reciprocal axes of the conventional cell."]}, "run_times": {"relaxation_and_ground_state": ["The learned potential PET-OMat, first guess at the structure, which DFT may not use (9 atoms): 10 s on 4 vCPUs (AMD EPYC).", "r²SCAN+U+rVV10 single point (9 atoms, 3×3×3 k-mesh, spin-polarised): 78 s on 4 vCPUs (Intel Xeon).", "r²SCAN+U+rVV10 search for the lowest filling of the orbitals, 3 runs (9 atoms, 2×2×2 k-mesh, spin-polarised, light settings): 33 s to 6.1 min each on 4 vCPUs (Intel Xeon), summing to 9.3 min.", "r²SCAN+U+rVV10 single point, 11 runs: from 13 s (9 atoms, 3×3×3 k-mesh, spin-polarised) to 40 s (9 atoms, 45 k-points, spin-polarised) on 4 vCPUs (Intel Xeon), summing to 4.7 min.", "r²SCAN+U+rVV10 single point, 4 runs (spin-polarised): from 8 s (18 atoms, 24 k-points, light settings) to 20 s (18 atoms, 96 k-points) on 16 vCPUs (Intel Xeon), summing to 55 s.", "r²SCAN+U+rVV10 relaxation, 5 runs (9 atoms, spin-polarised): from 11 s (5×5×5 k-mesh, 2 steps) to 22 s (192 k-points, 2 steps) on 16 vCPUs (Intel Xeon), summing to 72 s.", "r²SCAN+U+rVV10 single point with band energies, 2 runs (9 atoms, 192 k-points, spin-polarised): 18 s (bands at 8 k-points) and 26 s (bands at 95 k-points) on 16 vCPUs (Intel Xeon).", "r²SCAN+U+rVV10 single point with band energies (9 atoms, 48 k-points, bands at 12 k-points, spin-polarised): 17 s on 4 vCPUs (Intel Xeon).", "r²SCAN+U+rVV10+SOC single point with band energies, 2 runs (9 atoms, 48 k-points): 22 s (bands at 12 k-points) and 29 s (with a search for the band edges over many further k-points) on 16 vCPUs (Intel Xeon).", "Together these used 2.0 vCPU-hours."]}}